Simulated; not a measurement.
{"formula": "Co2ZrGe4O12", "space_group": "P4/nbm", "property": "refractive index and optical absorption", "method": {"name": "r²SCAN+U by independent particles, moved to HSE06's gap, without excitons, local fields, phonons or spin–orbit coupling", "program": "dft", "known_error": "We have no test on magnets, and in our tests on 54 other crystals with direct gaps over 1.2 eV, it missed the refractive index measured below the gap by 3% on average."}, "notes": ["In a magnet one shift for all transitions is crude, and those within an ion's own shell, which colour many such crystals, are missing.", "The onsets share the error of HSE06's gap. In our tests on 44 magnetic insulators of 3d metals, HSE06 missed the measured gap, mostly an edge of absorption, by 0.7 eV on average, and was usually too wide.", "The remaining notes are on the crystal's structure and ground state.", "In our tests on oxides, the gap in r²SCAN with a U missed measured ones by 0.5 eV on average, and was about as often too wide as too narrow.", "r²SCAN+U can choose the wrong magnetic order, or give one to a crystal that really has none."], "structure": {"origin_choice": 2, "cell": {"a": 9.583, "c": 4.789}, "sites": [["Co", "4e", 0, 0, 0], ["Zr", "2a", 0.25, 0.25, 0], ["Ge", "8l", 0.5169, 0.25, 0.5], ["O", "8m", 0.1272, 0.8728, 0.3254], ["O", "16n", 0.0728, 0.1639, 0.2365]], "relaxed_in": "r²SCAN+U (U = 2.3 eV on Co)", "starting_structure": "a calculated one from the Open Quantum Materials Database"}, "values": {"refractive_index_at_long_wavelengths": 1.88, "electronic_permittivity": 3.54, "refractive_index_at_589_nm": 1.91, "birefringence_at_long_wavelengths": 0.002, "birefringence_at_589_nm": 0.002, "abbe_number": 41, "onset_of_direct_absorption_at_1_per_μm_eV": 4.85, "onset_above_band_gap_eV": 0.75, "onset_of_direct_absorption_at_10_per_μm_eV": 5.66, "direct_absorption_at_589_nm_per_μm": 0, "efficiency_of_an_ideal_solar_cell_0.5_μm_thick_by_direct_absorption_percent": 0.0}, "ground_state": {"method": "r²SCAN+U", "program": "dft", "energy_above_hull_meV_per_atom": 0, "magnetic_order": "antiferromagnetic"}, "notes_on_the_results": {"notes": ["Every transition is moved up by 0.95 eV, which makes the least direct gap 4.09 eV, as in HSE06. That is also its band gap.", "The transition across r²SCAN+U's least direct gap, at Γ, is forbidden or nearly so: its Kane energy 2|p|²/m is under 0.01 eV. The first transition at that point whose mean Kane energy is 1 eV or more lies 1.13 eV higher.", "Direct absorption that is under 1 per μm, but can still matter in a thick piece, begins at the least direct gap of 4.09 eV.", "The polarisations' onsets lie close together: their spread, from where one reaches 1 per μm to where all do, is 0.08 eV.", "Up to 11 eV, the mean ε₂, smoothed by 0.1 eV, has peaks of 3.0 at 7.5 eV and 4.0 at 9.8 eV."]}, "run_times": {"this_property": ["HSE06 single point with band energies (38 atoms, 12 k-points, bands at 3 k-points, spin-polarised): 2.6 min on 16 vCPUs (AMD EPYC).", "r²SCAN+U single point with independent-particle optics (38 atoms, 80 k-points, 20-point k-mesh for the optics, 305 bands, k·p interpolation between the k-points, spin-polarised): 2.0 min on 16 vCPUs (AMD EPYC).", "r²SCAN+U single point with independent-particle optics (38 atoms, 80 k-points, 1 k-point for the optics, 86 empty bands, spin-polarised): 95 s on 16 vCPUs (AMD EPYC).", "Together these used 99 vCPU-minutes."]}}